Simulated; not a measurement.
{"formula": "KAu3S2", "space_group": "P-3m1", "property": "Bader charges", "method": {"name": "r²SCAN+rVV10, with Bader's analysis of the density", "program": "our DFT code", "known_error": "In our tests on over 100 crystals, our DFT code's and VASP's mean charges of an element differed by 0.01 e in the median, and by about 0.3 e at most, in perchlorates, where our DFT code's match a calculation with all the electrons."}, "notes": ["A Bader charge is not an oxidation state: in a salt it's usually smaller, and in an alloy it also counts how the atoms share the space.", "Our own script averages the atoms' charges, and gives any maximum of the density on a bond between two like atoms of a non-metal or metalloid to those atoms.", "The values leave out spin–orbit coupling.", "The remaining notes are on the crystal's structure and ground state.", "The gap in r²SCAN+rVV10 is typically 20 to 30% too narrow, by our tests.", "With spin–orbit coupling a gap in r²SCAN+rVV10 is usually too narrow, so it needn't be nearer the real one than the gap without."], "caution": "The crystal's structure or ground state is in some doubt; see the notes after the results.", "structure": {"cell": {"a": 5.961, "c": 4.959}, "sites": [["K", "1a", 0, 0, 0], ["Au", "3f", 0.5, 0, 0.5], ["S", "2d", "1/3", "2/3", 0.1791]], "relaxed_in": "r²SCAN+rVV10", "starting_structure": "a calculated one, made by putting other elements into a structure from the Materials Project or the Crystallography Open Database and relaxing it with the learned potential PET-OMat"}, "values": {"mean_charges_e": {"K": 0.86, "Au": 0.04, "S": -0.49}, "mean_basin_volumes_Å3": {"K": 22.8, "Au": 27.1, "S": 24.3}}, "ground_state": {"method": "r²SCAN+rVV10", "program": "our DFT code", "energy_above_hull_meV_per_atom": 31, "magnetic_order": "none"}, "notes_on_the_results": {"notes": ["The remaining notes are on the crystal's structure and ground state.", "The crystal lies 31 meV per atom above another structure of this formula, one from our own calculations in space group P2_1/m."]}, "run_times": {"this_property": ["Our DFT code, r²SCAN+rVV10 single point with Bader charges (6 atoms, 384 k-points): 24 s on 4 vCPUs (Intel Xeon)."]}}